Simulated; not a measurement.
{"series": "SiHN(C(CH3)(NCH3))(CH3)*, on the clean faces of conductors", "what_changes": "the face", "about": "These values are gathered from the members' own records, and the series may have further members that aren't given here. A pair of members is compared in the methods that have both. The methods disagree on it if two put it in opposite orders, each by more than any stated margin, and it's otherwise too close to tell if one is within that margin. Signs are counted likewise. A percentage is null where the mean size is within the margin. Agreement between methods doesn't show that they're right.", "quantities": [{"quantity": "the energy of 4 CH4(g) + 2 NH3(g) + SiH4(g) → SiHN(C(CH3)(NCH3))(CH3)* + 8 H2(g), in eV", "methods_and_checks": ["Plane-wave PAW DFT. rev-vdW-DF2 made the structures and vibrations, from starts that learned potentials proposed, and r²SCAN+rVV10, optB88-vdW and RPBE are single points on those structures. optB88-vdW is close kin to rev-vdW-DF2, so their agreement shows little, and RPBE has no dispersion, so it binds large fragments too weakly. A star marks what is adsorbed. Each fragment is alone in its cell on a clean face, where a film that grows is crowded and rough. Energies are electronic, with no zero-point energy unless they say so. Against 9 binding energies of H, O and small molecules on Ru, Rh and Ir, derived from measurements, the mean absolute error was 0.33 eV (29% of the mean size) in rev-vdW-DF2, 0.49 (43%) in r²SCAN+rVV10, 0.33 (29%) in optB88-vdW and 0.29 (25%) in RPBE. In rev-vdW-DF2, all of them were too strong. RPBE's error is mostly that of NH₃ and two alkanes, which it binds too weakly or not at all. In rev-vdW-DF2, 7 differences between them of over 0.2 eV (0.61 on average) were 25% off, and 100% had the right sign. So rev-vdW-DF2 missed our pass mark (0.2 eV and 25%, with differences under 50% off and 85% right in sign). Trends between faces are barely tested. No measured case had a halogen, a precursor or a large ligand, or was on Mo or a compound."], "members": [{"member": "Co(0001)", "rev-vdW-DF2": 2.2, "r²SCAN+rVV10": 2.8, "optB88-vdW": 2.18, "RPBE": 4.92}, {"member": "CoSi(100)", "rev-vdW-DF2": 2.14, "r²SCAN+rVV10": 2.48, "optB88-vdW": 2.19, "RPBE": 4.62}, {"member": "CoSi₂(110)", "rev-vdW-DF2": 2.41, "r²SCAN+rVV10": 2.8, "optB88-vdW": 2.31, "RPBE": 4.94}, {"member": "CoSi₂(111)", "rev-vdW-DF2": 2.3, "r²SCAN+rVV10": 2.56, "optB88-vdW": 2.28, "RPBE": 4.56}, {"member": "CsCl-type RuSi(110)", "rev-vdW-DF2": 2.4, "r²SCAN+rVV10": 2.95, "optB88-vdW": 2.28, "RPBE": 4.68}, {"member": "Cu(111)", "rev-vdW-DF2": 3.38, "r²SCAN+rVV10": 3.66, "optB88-vdW": 3.29, "RPBE": 5.69}, {"member": "Ir(111)", "rev-vdW-DF2": 0.84, "r²SCAN+rVV10": 0.93, "optB88-vdW": 0.88, "RPBE": 3.63}, {"member": "IrSi(011)", "rev-vdW-DF2": 1.07, "r²SCAN+rVV10": 1.26, "optB88-vdW": 1.08, "RPBE": 3.37}, {"member": "MnP-type RhSi(011)", "rev-vdW-DF2": 1.62, "r²SCAN+rVV10": 1.99, "optB88-vdW": 1.58, "RPBE": 3.91}, {"member": "Ni(111)", "rev-vdW-DF2": 2.01, "r²SCAN+rVV10": 2.38, "optB88-vdW": 1.95, "RPBE": 4.69}, {"member": "NiSi(010)", "rev-vdW-DF2": 1.91, "r²SCAN+rVV10": 2.13, "optB88-vdW": 1.9, "RPBE": 4.64}, {"member": "NiSi(111)", "note": "It moves an atom of the slab by 1.09 Å, so it doesn't simply lie on the face as that was cut.", "rev-vdW-DF2": 2.08, "r²SCAN+rVV10": 2.36, "optB88-vdW": 2.08, "RPBE": 4.74}, {"member": "NiSi₂(111)", "rev-vdW-DF2": 2.9, "r²SCAN+rVV10": 3.31, "optB88-vdW": 2.83, "RPBE": 5.18}, {"member": "Rh(111)", "note": "In DFT 1 of its 5 starts didn't stay whole, and the lowest of those became SiN(C(CH3)(NCH3))(CH3)* + H*, so this minimum may be a high and short-lived one, whose energy is no guide to how strongly the face binds it.", "rev-vdW-DF2": 1.22, "r²SCAN+rVV10": 1.42, "optB88-vdW": 1.21, "RPBE": 3.99}, {"member": "Ru(0001)", "rev-vdW-DF2": 1.01, "r²SCAN+rVV10": 1.26, "optB88-vdW": 1.11, "RPBE": 4.02}, {"member": "Ru(10-11)", "note": "In DFT 1 of its 5 starts didn't stay whole, and the lowest of those became SiN(C(CH3)(NCH3))(CH3)* + H*, so this minimum may be a high and short-lived one, whose energy is no guide to how strongly the face binds it.", "rev-vdW-DF2": 0.17, "r²SCAN+rVV10": 0.35, "optB88-vdW": 0.3, "RPBE": 3.19}, {"member": "Ru(10-15)", "note": "In DFT 2 of its 3 starts didn't stay whole, and the lowest of those became SiN(C(CH3)(NCH3))(CH3)* + H*, so this minimum may be a high and short-lived one, whose energy is no guide to how strongly the face binds it.", "rev-vdW-DF2": -0.04, "r²SCAN+rVV10": 0.2, "optB88-vdW": 0.15, "RPBE": 2.92}, {"member": "ScSi(010)", "rev-vdW-DF2": 2.25, "r²SCAN+rVV10": 2.86, "optB88-vdW": 2.11, "RPBE": 4.52}], "agreement": {"margin": 0.05, "all methods but RPBE": {"on_each_member's_sign": {"agree": 17, "disagree": 0, "too_close_to_tell": 1}, "on_each_pair's_order": {"agree": 139, "disagree": 5, "too_close_to_tell": 9}}, "all methods": {"on_each_member's_sign": {"agree": 17, "disagree": 0, "too_close_to_tell": 1}, "on_each_pair's_order": {"agree": 122, "disagree": 21, "too_close_to_tell": 10}}, "r²SCAN+rVV10 against rev-vdW-DF2": {"on_each_member's_sign": {"agree": 17, "disagree": 0, "too_close_to_tell": 1}, "on_each_pair's_order": {"agree": 145, "disagree": 2, "too_close_to_tell": 6}, "mean_difference": 0.324, "mean_absolute_difference_as_percent_of_the_mean_size": 18.2, "mean_absolute_difference_in_changes_between_members_as_percent_of_their_mean_size": 16.2}, "optB88-vdW against rev-vdW-DF2": {"on_each_member's_sign": {"agree": 17, "disagree": 0, "too_close_to_tell": 1}, "on_each_pair's_order": {"agree": 143, "disagree": 1, "too_close_to_tell": 9}, "mean_difference": -0.00889, "mean_absolute_difference_as_percent_of_the_mean_size": 3.8, "mean_absolute_difference_in_changes_between_members_as_percent_of_their_mean_size": 9.7}, "RPBE against rev-vdW-DF2": {"on_each_member's_sign": {"agree": 17, "disagree": 0, "too_close_to_tell": 1}, "on_each_pair's_order": {"agree": 126, "disagree": 17, "too_close_to_tell": 10}, "mean_difference": 2.57, "mean_absolute_difference_as_percent_of_the_mean_size": 145.0, "mean_absolute_difference_in_changes_between_members_as_percent_of_their_mean_size": 31.0}}}]}